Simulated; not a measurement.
{"formula": "TaPd2Au", "space_group": "Pmmm", "property": "electric field gradients and quadrupole couplings", "method": {"name": "r²SCAN", "program": "our DFT code", "known_error": "These runs use's own PAW data, which differ from the ground state's."}, "notes": ["The gradients are for atoms at rest. Vzz is the tensor's principal value of largest size. A coupling is the size of eQVzz/h, for the isotope's tabulated quadrupole moment Q (Stone, IAEA, INDC(NDS)-0833, 2021).", "Spin–orbit coupling is left out, which can move the gradients at and beside Ta and Au. In our tests it moved some heavy elements' by next to nothing, and Bi's in Bi₂Se₃ by over half."], "caution": "Some of these results are doubtful; see the notes after them.", "structure": {"cell": {"a": 2.883, "b": 3.892, "c": 5.706}, "sites": [["Ta", "1a", 0, 0, 0], ["Pd", "2t", 0.5, 0.5, 0.2421], ["Au", "1c", 0, 0, 0.5]], "relaxed_in": "r²SCAN", "starting_structure": "a calculated one from the Alexandria database"}, "values": {"sites": {"Ta": {"Vzz_1e21_V_per_m2": 11.2, "asymmetry": 0.44, "isotope": "181Ta", "quadrupole_coupling_size_MHz": 855, "highest_NQR_line_MHz": 180}, "Pd": {"Vzz_1e21_V_per_m2": 5.96, "asymmetry": 0.5, "isotope": "105Pd", "quadrupole_coupling_size_MHz": 95.1, "highest_NQR_line_MHz": 27.3}, "Au": {"Vzz_1e21_V_per_m2": 9.54, "asymmetry": 0.01, "Vzz_axis": "along c (towards a neighbouring Ta)", "isotope": "197Au", "quadrupole_coupling_size_MHz": 126, "highest_NQR_line_MHz": 63.1}}}, "ground_state": {"method": "r²SCAN", "program": "our DFT code", "energy_above_hull_meV_per_atom": 78, "magnetic_order": "none"}, "repeats": [{"of": "a calculation of field gradients", "report": ["Electric field gradients at Au, by VASP in r²SCAN, for the crystal at rest. Vzz is the tensor's principal value of largest size, in 10²¹ V/m², and η its asymmetry. C_Q is the size of eQVzz/h, for ¹⁹⁷Au, which has spin 3/2 and Q = +547 mb. Every atom is held where it was in our DFT code's calculation of the field gradients.", "Au: Vzz = +5.74 along c (towards a neighbouring Ta) and η = 0.08, so ¹⁹⁷Au has C_Q = 75.9 MHz and its NQR line at 38.0 MHz.", "Vzz at other sites: Ta −10.3, Pd +5.11.", "Spin–orbit coupling is left out, which can move the gradients at and beside Ta and Au.", "The number of sites follows from the structure, which the repeat holds, so it isn't checked.", "In our repeats of about 150 crystals, VASP's gradients of over 10²¹ V/m² at Os to Hg differed in size from those of our DFT code by a median 19%, and were the larger four times in five."]}], "notes_on_the_results": {"notes": ["By Löwdin's projections in our DFT code, Au's d orbitals hold 9.65 electrons, and dxy + dx²−y² − (dxz + dyz)/2 − dz² is +0.11, with z along the axis of Vzz. These counts move charge from anions to cations, so they compare only between sites with like neighbours, and to about 0.03 electron. A positive imbalance makes Vzz more positive, but uneven p orbitals, which aren't counted, often outweigh it.", "The gradient at Pd is what is left of large parts that cancel. In our repeats of gradients over 0.3 × 10²¹ V/m² that passed our other checks, our DFT code's and VASP's sizes differed by over a quarter at 3 of 36 sites of Pd.", "The gradient at Au is less sure than the known error says. Those of linear gold(I) were 11 to 38% too small, and those of square-planar gold(III) up to 1.9 mm/s off, most of all where the measured one is near zero.", "At Ta and Pd, a coarser mesh of k-points may change the gradient by up to a quarter, or by 0.04 × 10²¹ V/m² where it is small."]}, "run_times": {"this_property": ["Our DFT code, r²SCAN single point with electric field gradients (4 atoms, 15,120 k-points): 2.4 min on 4 vCPUs (Intel Xeon).", "Our DFT code, r²SCAN single point with electric field gradients on a coarser k-mesh as a check (4 atoms, 6,000 k-points): 73 s on 4 vCPUs (Intel Xeon).", "Our DFT code, r²SCAN single point (4 atoms, 3,072 k-points): 36 s on 4 vCPUs (AMD EPYC).", "Together these used 17 vCPU-minutes."]}}